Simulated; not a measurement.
{"formula": "BOS", "space_group": "P1", "property": "orbital make-up of the electronic states", "method": {"name": "r²SCAN+rVV10, with Löwdin's projections of the states", "program": "our DFT code", "known_error": "In our tests on 61 crystals, our DFT code and VASP agreed within 0.05 eV on a centre and 1 point on a share nine times in ten, but another choice of orbitals often changes a share by 10 to 60% of itself, and typically moves a centre by 0.1 eV, or by 0.3 for an early metal's d and 0.7 for a metal's p."}, "notes": ["Our DFT code projects the states on free atoms' orbitals, made orthogonal by Löwdin's method, and our own script averages over energy, so counts and shares are approximate.", "A shell's centre is the mean energy of the middle 80% of its filled states, over all its element's atoms, and its marks are the means around their 10% and 90% points. Its count includes its share of the bonds, so a formally empty shell has one too.", "Energies are from the valence-band top, and states are counted down to −12 eV. A shell may have gaps between its marks, so its centre is a mean and needn't be a level. Weight in a distant band can pull a mark far out, and the centre too.", "The shares of the highest filled and the lowest empty state are means over any states that are degenerate with them. Those within 0.3 eV can differ, since a flatter band nearby can outweigh that state.", "The rest of the states lies in shells that aren't named, such as most elements' outer s, or in no orbital, as between the atoms.", "The remaining notes are on the crystal's structure and ground state.", "The gap in r²SCAN+rVV10 is typically 20 to 30% too narrow, by our tests."], "caution": "Some of these results are doubtful; see the notes after them.", "values": {"filled_shells": {"B 2p": {"electrons_per_atom": 1.3, "centre_eV": -6.6, "lower_mark_eV": -10.2, "upper_mark_eV": -2.3}, "O 2p": {"electrons_per_atom": 4.7, "centre_eV": -6.07, "lower_mark_eV": -10.0, "upper_mark_eV": -3.2}, "S 3p": {"electrons_per_atom": 4.0, "centre_eV": -3.53, "lower_mark_eV": -7.2, "upper_mark_eV": -1.0}}, "shares_within_0.3_eV_of_the_valence_band_top_percent": {"S 3p": 88, "B 2p": 10, "O 2p": 1, "the rest": 2}, "shares_within_0.3_eV_of_the_conduction_band_bottom_percent": {"S 3p": 76, "B 2p": 4, "O 2p": 2, "the rest": 18}, "shares_of_the_highest_filled_state_percent": {"S 3p": 91, "B 2p": 8, "the rest": 1}, "shares_of_the_lowest_empty_state_percent": {"S 3p": 76, "B 2p": 4, "O 2p": 2, "the rest": 18}}, "structure": {"cell": {"a": 4.812, "b": 4.706, "c": 5.121, "alpha": 68.97, "beta": 62.82, "gamma": 60.17}, "sites": [["B", "1a", 0, 0, 0], ["B", "1a", 0.4786, 0.0149, 0.0119], ["O", "1a", 0.2384, 0.8828, 0.1325], ["O", "1a", 0.7378, 0.8992, 0.1175], ["S", "1a", 0.0418, 0.3158, 0.6628], ["S", "1a", 0.4351, 0.3567, 0.6954]], "relaxed_in": "r²SCAN+rVV10", "starting_structure": "a calculated one from the Alexandria database"}, "ground_state": {"method": "r²SCAN+rVV10", "program": "our DFT code", "energy_above_hull_meV_per_atom": 86, "magnetic_order": "none"}, "notes_on_the_results": {"notes": ["What a shell has below the lowest energy that is counted, as in the 2s bands of N, O and F, is left out, so its count can be short. That limit may run through a band here, so the marks and centres of B 2p and O 2p may depend on it."]}, "run_times": {"this_property": ["Our DFT code, r²SCAN+rVV10 single point with density of states (6 atoms, 294 k-points, 2,730-point k-mesh for the density of states): 26 s on 16 vCPUs (AMD EPYC)."]}}